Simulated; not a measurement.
{"formula": "Mg16AuZn12", "space_group": "Cm", "property": "electric field gradients and quadrupole couplings", "method": {"name": "r²SCAN", "program": "dft", "known_error": "These runs use's own PAW data, which differ from the ground state's."}, "notes": ["The gradients are for atoms at rest. Vzz is the tensor's principal value of largest size. A coupling is the size of eQVzz/h, for the isotope's tabulated quadrupole moment Q (Stone, IAEA, INDC(NDS)-0833, 2021). A site's number counts its element's sites in the structure's order.", "Spin–orbit coupling is left out, which can move the gradients at and beside Au. In our tests it moved some heavy elements' by next to nothing, and Bi's in Bi₂Se₃ by over half."], "caution": "Some of these results are doubtful; see the notes after them.", "values": {"sites": {"Mg1": {"Vzz_1e21_V_per_m2": -0.18, "asymmetry": 0.59, "isotope": "25Mg", "quadrupole_coupling_size_MHz": 0.88, "highest_NQR_line_MHz": 0.249}, "Mg2": {"Vzz_1e21_V_per_m2": 0.58, "asymmetry": 0.13, "isotope": "25Mg", "quadrupole_coupling_size_MHz": 2.8, "highest_NQR_line_MHz": 0.838}, "Mg3": {"Vzz_1e21_V_per_m2": 1.18, "asymmetry": 0.54, "isotope": "25Mg", "quadrupole_coupling_size_MHz": 5.66, "highest_NQR_line_MHz": 1.61}, "Mg4": {"Vzz_1e21_V_per_m2": 0.57, "asymmetry": 0.42, "isotope": "25Mg", "quadrupole_coupling_size_MHz": 2.73, "highest_NQR_line_MHz": 0.792}, "Mg5": {"Vzz_1e21_V_per_m2": 0.31, "asymmetry": 0.23, "isotope": "25Mg", "quadrupole_coupling_size_MHz": 1.51, "highest_NQR_line_MHz": 0.449}, "Mg6": {"Vzz_1e21_V_per_m2": 0.59, "asymmetry": 0.2, "isotope": "25Mg", "quadrupole_coupling_size_MHz": 2.85, "highest_NQR_line_MHz": 0.847}, "Mg7": {"Vzz_1e21_V_per_m2": 0.67, "asymmetry": 0.44, "isotope": "25Mg", "quadrupole_coupling_size_MHz": 3.22, "highest_NQR_line_MHz": 0.931}, "Mg8": {"Vzz_1e21_V_per_m2": 0.53, "asymmetry": 0.78, "isotope": "25Mg", "quadrupole_coupling_size_MHz": 2.55, "highest_NQR_line_MHz": 0.699}, "Mg9": {"Vzz_1e21_V_per_m2": 0.52, "asymmetry": 0.97, "isotope": "25Mg", "quadrupole_coupling_size_MHz": 2.5, "highest_NQR_line_MHz": 0.663}, "Mg10": {"Vzz_1e21_V_per_m2": -1.02, "asymmetry": 0.86, "isotope": "25Mg", "quadrupole_coupling_size_MHz": 4.91, "highest_NQR_line_MHz": 1.33}, "Au": {"Vzz_1e21_V_per_m2": 13.3, "asymmetry": 0.35, "Vzz_axis": "towards a neighbouring Mg", "isotope": "197Au", "quadrupole_coupling_size_MHz": 176, "highest_NQR_line_MHz": 89.8}, "Zn1": {"Vzz_1e21_V_per_m2": 1.38, "asymmetry": 0.3, "isotope": "67Zn", "quadrupole_coupling_size_MHz": 4.06, "highest_NQR_line_MHz": 1.2}, "Zn2": {"Vzz_1e21_V_per_m2": -2.21, "asymmetry": 0.46, "isotope": "67Zn", "quadrupole_coupling_size_MHz": 6.51, "highest_NQR_line_MHz": 1.88}, "Zn3": {"Vzz_1e21_V_per_m2": -0.95, "asymmetry": 0.94, "isotope": "67Zn", "quadrupole_coupling_size_MHz": 2.8, "highest_NQR_line_MHz": 0.748}, "Zn4": {"Vzz_1e21_V_per_m2": 0.64, "asymmetry": 0.84, "isotope": "67Zn", "quadrupole_coupling_size_MHz": 1.9, "highest_NQR_line_MHz": 0.517}, "Zn5": {"Vzz_1e21_V_per_m2": -1.4, "asymmetry": 0.9, "isotope": "67Zn", "quadrupole_coupling_size_MHz": 4.13, "highest_NQR_line_MHz": 1.11}, "Zn6": {"Vzz_1e21_V_per_m2": 1.17, "asymmetry": 0.86, "isotope": "67Zn", "quadrupole_coupling_size_MHz": 3.46, "highest_NQR_line_MHz": 0.937}, "Zn7": {"Vzz_1e21_V_per_m2": 1.53, "asymmetry": 0.32, "isotope": "67Zn", "quadrupole_coupling_size_MHz": 4.51, "highest_NQR_line_MHz": 1.33}}}, "structure": {"cell": {"a": 10.156, "b": 13.888, "c": 8.959, "beta": 124.48}, "sites": [["Mg", "2a", 0, 0, 0], ["Mg", "2a", 0.0553, 0, 0.6923], ["Mg", "2a", 0.3301, 0, 0.3456], ["Mg", "2a", 0.6072, 0, 0.3138], ["Mg", "4b", 0.0254, 0.2988, 0.3324], ["Mg", "4b", 0.0345, 0.3778, 0.9973], ["Mg", "4b", 0.2118, 0.189, 0.6912], ["Mg", "4b", 0.3231, 0.318, 0.0045], ["Mg", "4b", 0.3477, 0.3471, 0.4114], ["Mg", "4b", 0.4622, 0.1574, 0.6163], ["Au", "2a", 0.3288, 0, 0.6696], ["Zn", "2a", 0.6546, 0, 0.8313], ["Zn", "2a", 0.8117, 0, 0.1772], ["Zn", "4b", 0.0154, 0.1877, 0.8359], ["Zn", "4b", 0.0842, 0.0942, 0.3604], ["Zn", "4b", 0.1817, 0.19, 0.1955], ["Zn", "4b", 0.2498, 0.4032, 0.6514], ["Zn", "4b", 0.2841, 0.0938, 0.0317]], "relaxed_in": "r²SCAN", "starting_structure": "a calculated one from the Alexandria database"}, "ground_state": {"method": "r²SCAN", "program": "dft", "energy_above_hull_meV_per_atom": 46, "magnetic_order": "none"}, "notes_on_the_results": {"notes": ["By Löwdin's projections in the DFT code, Au's d orbitals hold 9.80 electrons, and dxy + dx²−y² − (dxz + dyz)/2 − dz² is −0.02, with z along the axis of Vzz. These counts move charge from anions to cations, so they compare only between sites with like neighbours, and to about 0.03 electron. A positive imbalance makes Vzz more positive, but uneven p orbitals, which aren't counted, often outweigh it.", "The gradient at Au is less sure than the known error says. Those of linear gold(I) were 11 to 38% too small, and those of square-planar gold(III) up to 1.9 mm/s off, most of all where the measured one is near zero.", "At Mg1, Mg2, Mg3, Mg4, Mg5, Mg6, Mg7, Mg8, Mg9, Mg10, Zn1, Zn2, Zn3, Zn4, Zn5, Zn6 and Zn7, a coarser mesh of k-points may change the gradient by up to a quarter, or by 0.04 × 10²¹ V/m² where it is small.", "Where the asymmetry is near 1, Vzz's sign and axis say little."]}, "run_times": {"this_property": ["r²SCAN single point with electric field gradients (29 atoms, 192 k-points): 1.7 min on 16 vCPUs (Intel Xeon).", "r²SCAN single point with electric field gradients on a coarser k-mesh as a check (29 atoms, 96 k-points): 2.6 min on 4 vCPUs (Intel Xeon).", "r²SCAN single point (29 atoms, 180 k-points): 3.0 min on 16 vCPUs (Intel Xeon).", "Together these used 86 vCPU-minutes."]}}